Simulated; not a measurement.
{"series": "COOH* → CO* + OH*, on the clean faces of conductors", "what_changes": "the face", "about": "These values are gathered from the members' own records, and the series may have further members that aren't given here. A pair of members is compared in the methods that have both. The methods disagree on it if two put it in opposite orders, each by more than any stated margin, and it's otherwise too close to tell if one is within that margin. Signs are counted likewise. A percentage is null where the mean size is within the margin. Agreement between methods doesn't show that they're right.", "quantities": [{"quantity": "the reaction's energy, in eV", "methods_and_checks": ["Plane-wave PAW DFT. rev-vdW-DF2 made the structures and vibrations, from starts that learned potentials proposed, and r²SCAN+rVV10, optB88-vdW and RPBE are single points on those structures. optB88-vdW is close kin to rev-vdW-DF2, so their agreement shows little, and RPBE has no dispersion, so it binds large fragments too weakly. A star marks what is adsorbed. Each fragment is alone in its cell on a clean face, where a film that grows is crowded and rough. Energies are electronic, with no zero-point energy unless they say so. Against 9 binding energies of H, O and small molecules on Ru, Rh and Ir, derived from measurements, the mean absolute error was 0.33 eV (29% of the mean size) in rev-vdW-DF2, 0.49 (43%) in r²SCAN+rVV10, 0.33 (29%) in optB88-vdW and 0.29 (25%) in RPBE. In rev-vdW-DF2, all of them were too strong. RPBE's error is mostly that of NH₃ and two alkanes, which it binds too weakly or not at all. In rev-vdW-DF2, 7 differences between them of over 0.2 eV (0.61 on average) were 25% off, and 100% had the right sign. So rev-vdW-DF2 missed our pass mark (0.2 eV and 25%, with differences under 50% off and 85% right in sign). Trends between faces are barely tested. No measured case had a halogen, a precursor or a large ligand, or was on Mo or a compound."], "members": [{"member": "Al₃Sc(111)", "rev-vdW-DF2": -1.1, "r²SCAN+rVV10": -1.04, "optB88-vdW": -1.18, "RPBE": -1.15}, {"member": "Al₃Ta(110)", "rev-vdW-DF2": -0.86, "r²SCAN+rVV10": -0.83, "optB88-vdW": -0.86, "RPBE": -0.71}, {"member": "Al₃Ti(110)", "rev-vdW-DF2": -1.22, "r²SCAN+rVV10": -1.21, "optB88-vdW": -1.24, "RPBE": -1.05}, {"member": "C49-TiSi₂(021)", "rev-vdW-DF2": -0.77, "r²SCAN+rVV10": -0.77, "optB88-vdW": -0.81, "RPBE": -0.74}, {"member": "C54-TiSi₂(111)", "rev-vdW-DF2": -1.16, "r²SCAN+rVV10": -1.23, "optB88-vdW": -1.17, "RPBE": -1.19}, {"member": "C54-TiSi₂(131)", "rev-vdW-DF2": -1.25, "r²SCAN+rVV10": -1.19, "optB88-vdW": -1.32, "RPBE": -1.32}, {"member": "Co(0001)", "rev-vdW-DF2": -1.04, "r²SCAN+rVV10": -1.07, "optB88-vdW": -1.07, "RPBE": -0.93}, {"member": "CoAl(110)", "rev-vdW-DF2": -1.29, "r²SCAN+rVV10": -1.41, "optB88-vdW": -1.35, "RPBE": -1.29}, {"member": "CoSi(100)", "note": "OH* has a moment, but r²SCAN+rVV10 would make the whole slab a magnet. So that method ran without spin, and its energy includes rev-vdW-DF2's change with spin, of -0.00 eV.", "rev-vdW-DF2": -1.15, "r²SCAN+rVV10": -1.24, "optB88-vdW": -1.21, "RPBE": -1.27}, {"member": "CoSi₂(110)", "rev-vdW-DF2": -1.11, "r²SCAN+rVV10": -1.09, "optB88-vdW": -1.19, "RPBE": -1.17}, {"member": "CoSi₂(111)", "rev-vdW-DF2": -0.76, "r²SCAN+rVV10": -0.81, "optB88-vdW": -0.84, "RPBE": -0.9}, {"member": "CsCl-type RuSi(110)", "rev-vdW-DF2": -0.9, "r²SCAN+rVV10": -0.93, "optB88-vdW": -1.04, "RPBE": -1.09}, {"member": "D0₂₃-ZrAl₃(110)", "rev-vdW-DF2": -0.83, "r²SCAN+rVV10": -0.79, "optB88-vdW": -0.83, "RPBE": -0.73}, {"member": "HfN(100)", "rev-vdW-DF2": -0.64, "r²SCAN+rVV10": -0.7, "optB88-vdW": -0.75, "RPBE": -0.8}, {"member": "HfSi(210)", "rev-vdW-DF2": -1.02, "r²SCAN+rVV10": -1.01, "optB88-vdW": -1.12, "RPBE": -1.16}, {"member": "Ir(100)", "rev-vdW-DF2": -0.66, "r²SCAN+rVV10": -0.76, "optB88-vdW": -0.71, "RPBE": -0.71}, {"member": "Ir(111)", "rev-vdW-DF2": -0.25, "r²SCAN+rVV10": -0.3, "optB88-vdW": -0.3, "RPBE": -0.31}, {"member": "Ir(211)", "rev-vdW-DF2": -1.0, "r²SCAN+rVV10": -1.12, "optB88-vdW": -1.03, "RPBE": -1.04}, {"member": "IrAl(110)", "rev-vdW-DF2": -0.84, "r²SCAN+rVV10": -0.93, "optB88-vdW": -0.87, "RPBE": -0.81}, {"member": "IrSi(011)", "rev-vdW-DF2": -0.77, "r²SCAN+rVV10": -0.72, "optB88-vdW": -0.86, "RPBE": -0.92}, {"member": "MnP-type RhSi(011)", "rev-vdW-DF2": -0.87, "r²SCAN+rVV10": -0.83, "optB88-vdW": -0.98, "RPBE": -1.02}, {"member": "Mo(110)", "rev-vdW-DF2": -1.19, "r²SCAN+rVV10": -1.26, "optB88-vdW": -1.26, "RPBE": -1.15}, {"member": "Mo(111)", "rev-vdW-DF2": -1.03, "r²SCAN+rVV10": -1.06, "optB88-vdW": -1.01, "RPBE": -0.93}, {"member": "Mo(321)", "rev-vdW-DF2": -1.65, "r²SCAN+rVV10": -1.75, "optB88-vdW": -1.66, "RPBE": -1.54}, {"member": "Mo₃Si(110)", "rev-vdW-DF2": -1.1, "r²SCAN+rVV10": -1.11, "optB88-vdW": -1.19, "RPBE": -1.26}, {"member": "Mo₅Si₃(110)", "rev-vdW-DF2": -1.02, "r²SCAN+rVV10": -1.09, "optB88-vdW": -1.07, "RPBE": -1.07}, {"member": "NbSi₂(10-12)", "rev-vdW-DF2": -1.13, "r²SCAN+rVV10": -1.17, "optB88-vdW": -1.17, "RPBE": -1.22}, {"member": "Ni(111)", "rev-vdW-DF2": -1.06, "r²SCAN+rVV10": -1.19, "optB88-vdW": -1.07, "RPBE": -0.88}, {"member": "NiAl(100)", "rev-vdW-DF2": -1.33, "r²SCAN+rVV10": -1.48, "optB88-vdW": -1.42, "RPBE": -0.98}, {"member": "NiAl(110)", "rev-vdW-DF2": -0.62, "r²SCAN+rVV10": -0.65, "optB88-vdW": -0.68, "RPBE": -0.62}, {"member": "NiSi(010)", "rev-vdW-DF2": -0.65, "r²SCAN+rVV10": -0.67, "optB88-vdW": -0.73, "RPBE": -0.83}, {"member": "NiSi(111)", "rev-vdW-DF2": -0.69, "r²SCAN+rVV10": -0.67, "optB88-vdW": -0.76, "RPBE": -0.87}, {"member": "NiSi₂(111)", "rev-vdW-DF2": -0.35, "r²SCAN+rVV10": -0.43, "optB88-vdW": -0.41, "RPBE": -0.38}, {"member": "Ni₂Al₃(10-11)", "rev-vdW-DF2": -0.99, "r²SCAN+rVV10": -1.16, "optB88-vdW": -1.09, "RPBE": -0.71}, {"member": "Pt(111)", "rev-vdW-DF2": 0.13, "r²SCAN+rVV10": 0.07, "optB88-vdW": 0.14, "RPBE": 0.21}, {"member": "PtSi(011)", "rev-vdW-DF2": -0.76, "r²SCAN+rVV10": -0.95, "optB88-vdW": -0.79, "RPBE": -0.76}, {"member": "Rh(100)", "rev-vdW-DF2": -0.6, "r²SCAN+rVV10": -0.63, "optB88-vdW": -0.68, "RPBE": -0.75}, {"member": "Rh(111)", "rev-vdW-DF2": -0.53, "r²SCAN+rVV10": -0.62, "optB88-vdW": -0.51, "RPBE": -0.34}, {"member": "Rh(211)", "rev-vdW-DF2": -0.97, "r²SCAN+rVV10": -1.05, "optB88-vdW": -0.99, "RPBE": -0.92}, {"member": "RhAl(110)", "rev-vdW-DF2": -0.88, "r²SCAN+rVV10": -0.94, "optB88-vdW": -0.93, "RPBE": -0.84}, {"member": "Ru(0001)", "rev-vdW-DF2": -0.81, "r²SCAN+rVV10": -0.89, "optB88-vdW": -0.85, "RPBE": -0.79}, {"member": "Ru(10-11)", "rev-vdW-DF2": -1.0, "r²SCAN+rVV10": -1.09, "optB88-vdW": -0.99, "RPBE": -0.98}, {"member": "Ru(10-15)", "rev-vdW-DF2": -1.21, "r²SCAN+rVV10": -1.35, "optB88-vdW": -1.16, "RPBE": -0.84}, {"member": "RuAl(100)", "rev-vdW-DF2": -0.3, "r²SCAN+rVV10": -0.26, "optB88-vdW": -0.38, "RPBE": -0.36}, {"member": "RuAl(110)", "rev-vdW-DF2": -1.27, "r²SCAN+rVV10": -1.31, "optB88-vdW": -1.35, "RPBE": -1.23}, {"member": "ScSi(010)", "rev-vdW-DF2": -1.35, "r²SCAN+rVV10": -1.37, "optB88-vdW": -1.42, "RPBE": -1.17}, {"member": "TaSi₂(10-12)", "rev-vdW-DF2": -0.9, "r²SCAN+rVV10": -0.95, "optB88-vdW": -0.95, "RPBE": -1.0}, {"member": "TiN(100)", "rev-vdW-DF2": -0.38, "r²SCAN+rVV10": -0.42, "optB88-vdW": -0.48, "RPBE": -0.51}, {"member": "Ti₅Si₃(0001)", "note": "COOH* has no spin in r²SCAN+rVV10, which would make the slab a stronger magnet. Its energy includes rev-vdW-DF2's change with spin less the clean slab's, of -0.01 eV. COOH* had the program's warning on its electronic state: unconfirmed state. CO* has no spin in r²SCAN+rVV10, which would make the slab a stronger magnet. Its energy includes rev-vdW-DF2's change with spin less the clean slab's, of -0.01 eV. CO* had the program's warning on its electronic state: unconfirmed state. OH* has no spin in r²SCAN+rVV10, which would make the slab a stronger magnet. Its energy includes rev-vdW-DF2's change with spin less the clean slab's, of -0.04 eV. OH* had the program's warning on its electronic state: unconfirmed state.", "rev-vdW-DF2": -2.24, "r²SCAN+rVV10": -2.36, "optB88-vdW": -2.28, "RPBE": -2.03}, {"member": "W(110)", "rev-vdW-DF2": -1.08, "r²SCAN+rVV10": -1.25, "optB88-vdW": -1.1, "RPBE": -0.98}, {"member": "ZrSi₂(021)", "rev-vdW-DF2": -0.75, "r²SCAN+rVV10": -0.71, "optB88-vdW": -0.81, "RPBE": -0.7}, {"member": "hexagonal MoSi₂(10-11)", "note": "COOH* moves an atom of the slab by 0.85 Å, so it doesn't simply lie on the face as that was cut.", "rev-vdW-DF2": -0.99, "r²SCAN+rVV10": -0.99, "optB88-vdW": -1.03, "RPBE": -1.05}, {"member": "tetragonal MoSi₂(110)", "rev-vdW-DF2": -1.25, "r²SCAN+rVV10": -1.32, "optB88-vdW": -1.29, "RPBE": -1.25}, {"member": "tetragonal MoSi₂(112)", "rev-vdW-DF2": -0.8, "r²SCAN+rVV10": -0.73, "optB88-vdW": -0.89, "RPBE": -0.95}, {"member": "tetragonal WSi₂(112)", "rev-vdW-DF2": -0.78, "r²SCAN+rVV10": -0.71, "optB88-vdW": -0.88, "RPBE": -0.92}, {"member": "β-Mo₂N(001)", "rev-vdW-DF2": -0.67, "r²SCAN+rVV10": -0.62, "optB88-vdW": -0.65, "RPBE": -0.67}, {"member": "γ-TiAl(110)", "rev-vdW-DF2": -1.38, "r²SCAN+rVV10": -1.45, "optB88-vdW": -1.43, "RPBE": -1.4}, {"member": "δ-Ni₂Si(100)", "rev-vdW-DF2": -0.98, "r²SCAN+rVV10": -1.07, "optB88-vdW": -1.02, "RPBE": -1.03}, {"member": "ε-TaN(10-11)", "rev-vdW-DF2": -0.96, "r²SCAN+rVV10": -1.0, "optB88-vdW": -1.01, "RPBE": -0.76}, {"member": "η₂-CuAl(001)", "rev-vdW-DF2": -0.19, "r²SCAN+rVV10": -0.1, "optB88-vdW": -0.29, "RPBE": -0.25}, {"member": "θ-CuAl₂(001)", "rev-vdW-DF2": -0.69, "r²SCAN+rVV10": -0.81, "optB88-vdW": -0.79, "RPBE": -0.39}, {"member": "θ-CuAl₂(101)", "rev-vdW-DF2": -0.45, "r²SCAN+rVV10": -0.41, "optB88-vdW": -0.52, "RPBE": -0.22}], "agreement": {"margin": 0.05, "all methods but RPBE": {"on_each_member's_sign": {"agree": 62, "disagree": 0}, "on_each_pair's_order": {"agree": 1544, "disagree": 33, "too_close_to_tell": 314}}, "all methods": {"on_each_member's_sign": {"agree": 62, "disagree": 0}, "on_each_pair's_order": {"agree": 1345, "disagree": 211, "too_close_to_tell": 335}}, "r²SCAN+rVV10 against rev-vdW-DF2": {"on_each_member's_sign": {"agree": 62, "disagree": 0}, "on_each_pair's_order": {"agree": 1605, "disagree": 13, "too_close_to_tell": 273}, "mean_difference": -0.0423, "mean_absolute_difference_as_percent_of_the_mean_size": 7.2, "mean_absolute_difference_in_changes_between_members_as_percent_of_their_mean_size": 19.5}, "optB88-vdW against rev-vdW-DF2": {"on_each_member's_sign": {"agree": 62, "disagree": 0}, "on_each_pair's_order": {"agree": 1644, "disagree": 0, "too_close_to_tell": 247}, "mean_difference": -0.0523, "mean_absolute_difference_as_percent_of_the_mean_size": 6.2, "mean_absolute_difference_in_changes_between_members_as_percent_of_their_mean_size": 11.2}, "RPBE against rev-vdW-DF2": {"on_each_member's_sign": {"agree": 62, "disagree": 0}, "on_each_pair's_order": {"agree": 1437, "disagree": 140, "too_close_to_tell": 314}, "mean_difference": 0.0115, "mean_absolute_difference_as_percent_of_the_mean_size": 11.9, "mean_absolute_difference_in_changes_between_members_as_percent_of_their_mean_size": 39.5}}}, {"quantity": "the barrier, as the rise from the reactants to the highest of them, the top and the products, in eV", "methods_and_checks": ["Plane-wave PAW DFT. rev-vdW-DF2 made the structures and vibrations, from starts that learned potentials proposed, and r²SCAN+rVV10, optB88-vdW and RPBE are single points on those structures. optB88-vdW is close kin to rev-vdW-DF2, so their agreement shows little, and RPBE has no dispersion, so it binds large fragments too weakly. A star marks what is adsorbed. Each fragment is alone in its cell on a clean face, where a film that grows is crowded and rough. Energies are electronic, with no zero-point energy unless they say so. Against 15 barriers of small molecules on Ru, Rh, Ir and NiAl, derived from measurements (three are those of functionals that match molecular beams, one of them RPBE), the mean absolute error was 0.41 eV (46% of the mean size) in rev-vdW-DF2, 0.50 (55%) in r²SCAN+rVV10, 0.35 (39%) in optB88-vdW and 0.16 (18%) in RPBE. On average rev-vdW-DF2 put the 7 from the gas 0.56 eV (77%) too low, the 5 splittings on the surface 0.29 eV (31%) too low and the 3 recombinations 0.28 eV (22%) too high. In rev-vdW-DF2, 29 differences between them of over 0.2 eV (0.87 on average) were 58% off, and 86% had the right sign. So rev-vdW-DF2 missed our pass mark (0.2 eV and 25%, with differences under 50% off and 85% right in sign). RPBE met it. Trends between faces are barely tested. No measured case had a halogen, a precursor or a large ligand, or was on Mo or a silicide."], "members": [{"member": "Al₃Sc(111)", "rev-vdW-DF2": 0.52, "r²SCAN+rVV10": 0.64, "optB88-vdW": 0.47, "RPBE": 0.37}, {"member": "Al₃Ta(110)", "rev-vdW-DF2": 0.6, "r²SCAN+rVV10": 0.64, "optB88-vdW": 0.64, "RPBE": 0.9}, {"member": "Al₃Ti(110)", "rev-vdW-DF2": 0.3, "r²SCAN+rVV10": 0.37, "optB88-vdW": 0.32, "RPBE": 0.6}, {"member": "C49-TiSi₂(021)", "rev-vdW-DF2": 0.86, "r²SCAN+rVV10": 0.95, "optB88-vdW": 0.8, "RPBE": 0.83}, {"member": "C54-TiSi₂(111)", "rev-vdW-DF2": 0.66, "r²SCAN+rVV10": 0.76, "optB88-vdW": 0.6, "RPBE": 0.61}, {"member": "C54-TiSi₂(131)", "rev-vdW-DF2": 0.48, "r²SCAN+rVV10": 0.53, "optB88-vdW": 0.43, "RPBE": 0.45}, {"member": "Co(0001)", "note": "The saddle's mode hardly changes the reacting C–O distance, so it's mainly another motion, such as a turn, a slide or an approach to the slab.", "rev-vdW-DF2": 0.37, "r²SCAN+rVV10": 0.45, "optB88-vdW": 0.33, "RPBE": 0.29}, {"member": "CoAl(110)", "rev-vdW-DF2": 0.48, "r²SCAN+rVV10": 0.61, "optB88-vdW": 0.45, "RPBE": 0.49}, {"member": "CoSi(100)", "note": "The saddle's mode hardly changes the reacting C–O distance, so it's mainly another motion, such as a turn, a slide or an approach to the slab. OH* has a moment, but r²SCAN+rVV10 would make the whole slab a magnet. So that method ran without spin, and its energy includes rev-vdW-DF2's change with spin, of -0.00 eV.", "rev-vdW-DF2": 0.63, "r²SCAN+rVV10": 0.78, "optB88-vdW": 0.59, "RPBE": 0.55}, {"member": "CoSi₂(110)", "note": "The saddle's mode hardly changes the reacting C–O distance, so it's mainly another motion, such as a turn, a slide or an approach to the slab.", "rev-vdW-DF2": 0.86, "r²SCAN+rVV10": 1.03, "optB88-vdW": 0.78, "RPBE": 0.73}, {"member": "CoSi₂(111)", "rev-vdW-DF2": 0.73, "r²SCAN+rVV10": 0.87, "optB88-vdW": 0.72, "RPBE": 0.72}, {"member": "CsCl-type RuSi(110)", "rev-vdW-DF2": 0.35, "r²SCAN+rVV10": 0.37, "optB88-vdW": 0.36, "RPBE": 0.36}, {"member": "D0₂₃-ZrAl₃(110)", "rev-vdW-DF2": 0.83, "r²SCAN+rVV10": 0.93, "optB88-vdW": 0.84, "RPBE": 1.05}, {"member": "HfN(100)", "rev-vdW-DF2": 0.42, "r²SCAN+rVV10": 0.41, "optB88-vdW": 0.4, "RPBE": 0.53}, {"member": "HfSi(210)", "rev-vdW-DF2": 0.24, "r²SCAN+rVV10": 0.32, "optB88-vdW": 0.18, "RPBE": 0.23}, {"member": "Ir(100)", "rev-vdW-DF2": 0.54, "r²SCAN+rVV10": 0.6, "optB88-vdW": 0.5, "RPBE": 0.51}, {"member": "Ir(111)", "rev-vdW-DF2": 0.46, "r²SCAN+rVV10": 0.5, "optB88-vdW": 0.42, "RPBE": 0.43}, {"member": "Ir(211)", "rev-vdW-DF2": 0.43, "r²SCAN+rVV10": 0.46, "optB88-vdW": 0.4, "RPBE": 0.41}, {"member": "IrAl(110)", "rev-vdW-DF2": 0.78, "r²SCAN+rVV10": 0.84, "optB88-vdW": 0.78, "RPBE": 0.83}, {"member": "IrSi(011)", "note": "The saddle's mode hardly changes the reacting C–O distance, so it's mainly another motion, such as a turn, a slide or an approach to the slab.", "rev-vdW-DF2": 0.99, "r²SCAN+rVV10": 1.14, "optB88-vdW": 0.93, "RPBE": 0.93}, {"member": "MnP-type RhSi(011)", "note": "The saddle's mode hardly changes the reacting C–O distance, so it's mainly another motion, such as a turn, a slide or an approach to the slab.", "rev-vdW-DF2": 0.87, "r²SCAN+rVV10": 0.97, "optB88-vdW": 0.83, "RPBE": 0.83}, {"member": "Mo(110)", "rev-vdW-DF2": 0.37, "r²SCAN+rVV10": 0.44, "optB88-vdW": 0.32, "RPBE": 0.38}, {"member": "Mo(111)", "rev-vdW-DF2": 0.19, "r²SCAN+rVV10": 0.22, "optB88-vdW": 0.16, "RPBE": 0.16}, {"member": "Mo(321)", "rev-vdW-DF2": 0.47, "r²SCAN+rVV10": 0.5, "optB88-vdW": 0.47, "RPBE": 0.75}, {"member": "Mo₃Si(110)", "note": "The saddle's mode hardly changes the reacting C–O distance, so it's mainly another motion, such as a turn, a slide or an approach to the slab.", "rev-vdW-DF2": 0.59, "r²SCAN+rVV10": 0.71, "optB88-vdW": 0.54, "RPBE": 0.51}, {"member": "Mo₅Si₃(110)", "rev-vdW-DF2": 0.43, "r²SCAN+rVV10": 0.49, "optB88-vdW": 0.39, "RPBE": 0.44}, {"member": "NbSi₂(10-12)", "note": "The top moves an atom of the slab by 1.39 Å, so it doesn't simply lie on the face as that was cut.", "rev-vdW-DF2": 0.86, "r²SCAN+rVV10": 0.98, "optB88-vdW": 0.76, "RPBE": 0.95}, {"member": "Ni(111)", "rev-vdW-DF2": 0.46, "r²SCAN+rVV10": 0.44, "optB88-vdW": 0.4, "RPBE": 0.42}, {"member": "NiAl(100)", "rev-vdW-DF2": 0.64, "r²SCAN+rVV10": 0.62, "optB88-vdW": 0.6, "RPBE": 0.81}, {"member": "NiAl(110)", "rev-vdW-DF2": 0.5, "r²SCAN+rVV10": 0.56, "optB88-vdW": 0.5, "RPBE": 0.55}, {"member": "NiSi(010)", "note": "The saddle's mode hardly changes the reacting C–O distance, so it's mainly another motion, such as a turn, a slide or an approach to the slab.", "rev-vdW-DF2": 0.63, "r²SCAN+rVV10": 0.75, "optB88-vdW": 0.6, "RPBE": 0.47}, {"member": "NiSi(111)", "rev-vdW-DF2": 0.58, "r²SCAN+rVV10": 0.69, "optB88-vdW": 0.55, "RPBE": 0.51}, {"member": "NiSi₂(111)", "rev-vdW-DF2": 0.64, "r²SCAN+rVV10": 0.73, "optB88-vdW": 0.63, "RPBE": 0.74}, {"member": "Ni₂Al₃(10-11)", "rev-vdW-DF2": 0.59, "r²SCAN+rVV10": 0.63, "optB88-vdW": 0.58, "RPBE": 0.67}, {"member": "Pt(111)", "rev-vdW-DF2": 0.58, "r²SCAN+rVV10": 0.63, "optB88-vdW": 0.54, "RPBE": 0.57}, {"member": "PtSi(011)", "rev-vdW-DF2": 0.62, "r²SCAN+rVV10": 0.66, "optB88-vdW": 0.63, "RPBE": 0.71}, {"member": "Rh(100)", "note": "The saddle's mode hardly changes the reacting C–O distance, so it's mainly another motion, such as a turn, a slide or an approach to the slab.", "rev-vdW-DF2": 0.59, "r²SCAN+rVV10": 0.66, "optB88-vdW": 0.53, "RPBE": 0.43}, {"member": "Rh(111)", "rev-vdW-DF2": 0.52, "r²SCAN+rVV10": 0.57, "optB88-vdW": 0.46, "RPBE": 0.48}, {"member": "Rh(211)", "rev-vdW-DF2": 0.51, "r²SCAN+rVV10": 0.56, "optB88-vdW": 0.46, "RPBE": 0.47}, {"member": "RhAl(110)", "note": "The saddle's mode hardly changes the reacting C–O distance, so it's mainly another motion, such as a turn, a slide or an approach to the slab.", "rev-vdW-DF2": 0.56, "r²SCAN+rVV10": 0.68, "optB88-vdW": 0.55, "RPBE": 0.45}, {"member": "Ru(0001)", "rev-vdW-DF2": 0.45, "r²SCAN+rVV10": 0.49, "optB88-vdW": 0.4, "RPBE": 0.43}, {"member": "Ru(10-11)", "rev-vdW-DF2": 0.55, "r²SCAN+rVV10": 0.59, "optB88-vdW": 0.47, "RPBE": 0.36}, {"member": "Ru(10-15)", "rev-vdW-DF2": 0.39, "r²SCAN+rVV10": 0.42, "optB88-vdW": 0.35, "RPBE": 0.37}, {"member": "RuAl(100)", "rev-vdW-DF2": 0.56, "r²SCAN+rVV10": 0.57, "optB88-vdW": 0.56, "RPBE": 0.84}, {"member": "RuAl(110)", "note": "The saddle's mode hardly changes the reacting C–O distance, so it's mainly another motion, such as a turn, a slide or an approach to the slab.", "rev-vdW-DF2": 0.41, "r²SCAN+rVV10": 0.43, "optB88-vdW": 0.43, "RPBE": 0.51}, {"member": "ScSi(010)", "note": "The saddle's mode hardly changes the reacting C–O distance, so it's mainly another motion, such as a turn, a slide or an approach to the slab.", "rev-vdW-DF2": 0.33, "r²SCAN+rVV10": 0.35, "optB88-vdW": 0.33, "RPBE": 0.35}, {"member": "TaSi₂(10-12)", "note": "The top moves an atom of the slab by 1.44 Å, so it doesn't simply lie on the face as that was cut.", "rev-vdW-DF2": 0.88, "r²SCAN+rVV10": 0.95, "optB88-vdW": 0.84, "RPBE": 1.01}, {"member": "TiN(100)", "note": "The saddle's mode hardly changes the reacting C–O distance, so it's mainly another motion, such as a turn, a slide or an approach to the slab.", "rev-vdW-DF2": 0.4, "r²SCAN+rVV10": 0.39, "optB88-vdW": 0.38, "RPBE": 0.44}, {"member": "Ti₅Si₃(0001)", "note": "COOH* has no spin in r²SCAN+rVV10, which would make the slab a stronger magnet. Its energy includes rev-vdW-DF2's change with spin less the clean slab's, of -0.01 eV. COOH* had the program's warning on its electronic state: unconfirmed state. CO* has no spin in r²SCAN+rVV10, which would make the slab a stronger magnet. Its energy includes rev-vdW-DF2's change with spin less the clean slab's, of -0.01 eV. CO* had the program's warning on its electronic state: unconfirmed state. OH* has no spin in r²SCAN+rVV10, which would make the slab a stronger magnet. Its energy includes rev-vdW-DF2's change with spin less the clean slab's, of -0.04 eV. OH* had the program's warning on its electronic state: unconfirmed state. The top has no spin in r²SCAN+rVV10, which would make the slab a stronger magnet. Its energy includes rev-vdW-DF2's change with spin less the clean slab's, of -0.01 eV. The top had the program's warning on its electronic state: unconfirmed state.", "rev-vdW-DF2": 0.17, "r²SCAN+rVV10": 0.1, "optB88-vdW": 0.1, "RPBE": 0.03}, {"member": "W(110)", "rev-vdW-DF2": 0.38, "r²SCAN+rVV10": 0.43, "optB88-vdW": 0.33, "RPBE": 0.4}, {"member": "ZrSi₂(021)", "rev-vdW-DF2": 0.75, "r²SCAN+rVV10": 0.84, "optB88-vdW": 0.67, "RPBE": 0.74}, {"member": "hexagonal MoSi₂(10-11)", "note": "COOH* moves an atom of the slab by 0.85 Å, so it doesn't simply lie on the face as that was cut.", "rev-vdW-DF2": 0.9, "r²SCAN+rVV10": 1.01, "optB88-vdW": 0.91, "RPBE": 0.98}, {"member": "tetragonal MoSi₂(110)", "rev-vdW-DF2": 0.6, "r²SCAN+rVV10": 0.67, "optB88-vdW": 0.57, "RPBE": 0.53}, {"member": "tetragonal MoSi₂(112)", "rev-vdW-DF2": 0.69, "r²SCAN+rVV10": 0.82, "optB88-vdW": 0.62, "RPBE": 0.49}, {"member": "tetragonal WSi₂(112)", "rev-vdW-DF2": 0.81, "r²SCAN+rVV10": 0.92, "optB88-vdW": 0.73, "RPBE": 0.62}, {"member": "β-Mo₂N(001)", "rev-vdW-DF2": 0.17, "r²SCAN+rVV10": 0.19, "optB88-vdW": 0.13, "RPBE": 0.12}, {"member": "γ-TiAl(110)", "rev-vdW-DF2": 0.05, "r²SCAN+rVV10": 0.06, "optB88-vdW": 0.03, "RPBE": 0.01}, {"member": "δ-Ni₂Si(100)", "rev-vdW-DF2": 0.25, "r²SCAN+rVV10": 0.29, "optB88-vdW": 0.21, "RPBE": 0.23}, {"member": "ε-TaN(10-11)", "rev-vdW-DF2": 0.63, "r²SCAN+rVV10": 0.67, "optB88-vdW": 0.59, "RPBE": 0.74}, {"member": "η₂-CuAl(001)", "rev-vdW-DF2": 0.64, "r²SCAN+rVV10": 0.7, "optB88-vdW": 0.58, "RPBE": 0.79}, {"member": "θ-CuAl₂(001)", "rev-vdW-DF2": 0.45, "r²SCAN+rVV10": 0.55, "optB88-vdW": 0.35, "RPBE": 0.66}, {"member": "θ-CuAl₂(101)", "note": "The saddle's mode hardly changes the reacting C–O distance, so it's mainly another motion, such as a turn, a slide or an approach to the slab.", "rev-vdW-DF2": 0.69, "r²SCAN+rVV10": 0.84, "optB88-vdW": 0.64, "RPBE": 0.6}], "agreement": {"margin": 0.05, "all methods but RPBE": {"on_each_member's_sign": {"agree": 61, "disagree": 0, "too_close_to_tell": 1}, "on_each_pair's_order": {"agree": 1451, "disagree": 9, "too_close_to_tell": 431}}, "all methods": {"on_each_member's_sign": {"agree": 60, "disagree": 0, "too_close_to_tell": 2}, "on_each_pair's_order": {"agree": 1220, "disagree": 205, "too_close_to_tell": 466}}, "r²SCAN+rVV10 against rev-vdW-DF2": {"on_each_member's_sign": {"agree": 61, "disagree": 0, "too_close_to_tell": 1}, "on_each_pair's_order": {"agree": 1524, "disagree": 2, "too_close_to_tell": 365}, "mean_difference": 0.066, "mean_absolute_difference_as_percent_of_the_mean_size": 12.8, "mean_absolute_difference_in_changes_between_members_as_percent_of_their_mean_size": 24.2}, "optB88-vdW against rev-vdW-DF2": {"on_each_member's_sign": {"agree": 61, "disagree": 0, "too_close_to_tell": 1}, "on_each_pair's_order": {"agree": 1504, "disagree": 0, "too_close_to_tell": 387}, "mean_difference": -0.0358, "mean_absolute_difference_as_percent_of_the_mean_size": 7.3, "mean_absolute_difference_in_changes_between_members_as_percent_of_their_mean_size": 14.9}, "RPBE against rev-vdW-DF2": {"on_each_member's_sign": {"agree": 60, "disagree": 0, "too_close_to_tell": 2}, "on_each_pair's_order": {"agree": 1292, "disagree": 131, "too_close_to_tell": 468}, "mean_difference": 0.0079, "mean_absolute_difference_as_percent_of_the_mean_size": 16.4, "mean_absolute_difference_in_changes_between_members_as_percent_of_their_mean_size": 57.7}}}]}